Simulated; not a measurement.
{"formula": "Cs2Pu3O8(SeO3)2", "space_group": "P-1", "property": "orbital make-up of the electronic states", "method": {"name": "r²SCAN+U (U = 1 eV on Pu), with Löwdin's projections of the states", "program": "dft", "known_error": "We haven't tested it with a U on an f shell, and without a U another choice of orbitals often changes a share by 10 to 60% of itself, and typically moves a centre by 0.1 eV, or by 0.3 for an early metal's d and 0.7 for a metal's p."}, "notes": ["The DFT code projects the states on free atoms' orbitals, made orthogonal by Löwdin's method, and our own script averages over energy, so counts and shares are approximate.", "A shell's centre is the mean energy of the middle 80% of its filled states, over all its element's atoms, and its marks are the means around their 10% and 90% points. Its count includes its share of the bonds, so a formally empty shell has one too.", "What a shell has below the lowest energy that is counted, as in the 2s bands of N, O and F, is left out, so its count can be short.", "Energies are from the valence-band top, and states are counted down to −12 eV, or −17 for Cs 5p. A shell may have gaps between its marks, so its centre is a mean and needn't be a level. Weight in a distant band can pull a mark far out, and the centre too.", "The U lowers the filled states of the shell that it acts on and raises the empty ones, so these figures depend on its size.", "In reality the 5f states of Pu are much changed by spin–orbit coupling and by correlation, which are left out, so their figures are only a rough guide.", "The shares of the highest filled and the lowest empty state are means over any states that are degenerate with them. Those within 0.3 eV can differ, since a flatter band nearby can outweigh that state.", "The rest of the states lies in shells that aren't named, such as most elements' outer s, or in no orbital, as between the atoms. Most metals' empty p shells aren't projected on, so their neighbours' counts and shares take in part of that weight.", "The empty d shell of Cs isn't projected on, so the other atoms' shares take in part of that weight.", "The d shell of Pu is wide enough to take in part of the neighbours' states, so its weight in the filled states can be too high.", "These states are calculated without spin–orbit coupling, which would split Cs 5p and Se 4p.", "The remaining notes are on the crystal's structure and ground state.", "r²SCAN+U can choose the wrong magnetic order, or give one to a crystal that really has none."], "caution": "The crystal's structure or ground state is in some doubt; see the notes after the results.", "values": {"filled_shells": {"Cs 5p": {"electrons_per_atom": 5.9, "centre_eV": -6.63, "lower_mark_eV": -6.8, "upper_mark_eV": -5.6}, "Pu 6d": {"electrons_per_atom": 1.5, "centre_eV": -3.72, "lower_mark_eV": -5.8, "upper_mark_eV": -2.1}, "Pu 5f": {"electrons_per_atom": 4.8, "centre_eV": -2.02, "lower_mark_eV": -3.3, "upper_mark_eV": -0.6}, "Se 4p": {"electrons_per_atom": 2.1, "centre_eV": -4.88, "lower_mark_eV": -6.3, "upper_mark_eV": -1.3}, "O 2p": {"electrons_per_atom": 4.5, "centre_eV": -2.72, "lower_mark_eV": -5.1, "upper_mark_eV": -0.8}}, "shares_within_0.3_eV_of_the_valence_band_top_percent": {"O 2p": 57, "Pu 5f": 37, "Se 4p": 1, "Pu 6d": 1, "the rest": 4}, "shares_within_0.3_eV_of_the_conduction_band_bottom_percent": {"Pu 5f": 89, "O 2p": 8, "Pu 6d": 1, "the rest": 2}, "shares_of_the_highest_filled_state_percent": {"O 2p": 64, "Pu 5f": 27, "Se 4p": 3, "the rest": 6}, "shares_of_the_lowest_empty_state_percent": {"Pu 5f": 94, "O 2p": 4, "the rest": 1}, "other_spins_edge_below_the_valence_band_top_eV": 0.27, "other_spins_edge_above_the_conduction_band_bottom_eV": 0.46, "top_and_bottom_have_opposite_spins": false}, "structure": {"cell": {"a": 6.933, "b": 7.643, "c": 8.722, "alpha": 111.86, "beta": 99.46, "gamma": 101.56}, "sites": [["Cs", "2i", 0.2812, 0.6592, 0.1926], ["Pu", "1a", 0, 0, 0], ["Pu", "2i", 0.4064, 0.8049, 0.7803], ["Se", "2i", 0.1451, 0.3171, 0.4307], ["O", "2i", 0.0379, 0.7111, 0.7423], ["O", "2i", 0.072, 0.1851, 0.9272], ["O", "2i", 0.2791, 0.5542, 0.4959], ["O", "2i", 0.3131, 0.967, 0.017], ["O", "2i", 0.2785, 0.1845, 0.3118], ["O", "2i", 0.3688, 0.9756, 0.6953], ["O", "2i", 0.4351, 0.6238, 0.8561]], "relaxed_in": "r²SCAN+U (U = 1 eV on Pu)", "starting_structure": "a guess, made by putting other elements into another crystal's structure, and relaxing or resizing it with learned potentials"}, "ground_state": {"method": "r²SCAN+U", "program": "dft", "energy_above_hull_meV_per_atom": 39, "magnetic_order": "ferromagnetic", "kind_of_order_is_decided_in_this_method": false}, "notes_on_the_results": {"notes": ["The highest energy at which Cs 5p holds most of the states is −6.50 eV, and the next band begins 0.45 eV above that.", "The remaining notes are on the crystal's structure and ground state.", "The crystal's relaxation moved far from the starting structure.", "The ground state's moments on plutonium are the spins alone, without the orbital moments that spin–orbit coupling brings. The real moments on plutonium, and their order, may be quite different, or they may vanish.", "The magnetic order is undecided, since the lowest states are too close to rank with confidence.", "The electrons with a U may settle in several states, and this is the lowest that a search found in this cell."]}, "run_times": {"this_property": ["r²SCAN+U single point with density of states (21 atoms, 4×4×4 k-mesh, 504-point k-mesh for the density of states, spin-polarised): 16 min on 16 vCPUs (Intel Xeon)."]}}